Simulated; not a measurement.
{"formula": "MnPd5Zn2", "space_group": "I4/mmm", "property": "Bader charges", "method": {"name": "r²SCAN, with Bader's analysis of the density", "program": "our DFT code", "known_error": "In our tests on over 100 crystals, our DFT code's and VASP's mean charges of an element differed by 0.01 e in the median, and by about 0.3 e at most, in perchlorates, where our DFT code's match a calculation with all the electrons."}, "notes": ["Sites are numbered by element in the order of the structure's list, and are given only where an element's atoms differ by 0.05 e or more.", "A Bader charge is not an oxidation state: in a salt it's usually smaller, and in an alloy it also counts how the atoms share the space.", "Our own script averages the atoms' charges, and gives any maximum of the density on a bond between two like atoms of a non-metal or metalloid to those atoms.", "Electrons between the atoms, as in an electride, count as an atom's unless the density has a maximum there.", "The remaining notes are on the crystal's structure and ground state.", "r²SCAN can give a metal moments that are too large, or that the real one lacks, and can choose the wrong order."], "values": {"mean_charges_e": {"Mn": 0.95, "Pd": -0.39, "Zn": 0.49}, "charges_of_unlike_sites_e": {"Pd1": -0.3, "Pd2": -0.41}, "mean_basin_volumes_Å3": {"Mn": 11.3, "Pd": 16.5, "Zn": 10.8}}, "structure": {"cell": {"a": 4.07, "c": 13.934}, "sites": [["Mn", "2a", 0, 0, 0], ["Pd", "2b", 0, 0, 0.5], ["Pd", "8g", 0, 0.5, 0.1344], ["Zn", "4e", 0, 0, 0.2502]], "relaxed_in": "r²SCAN", "starting_structure": "a calculated one from the Alexandria database"}, "ground_state": {"method": "r²SCAN", "program": "our DFT code", "energy_above_hull_meV_per_atom": 1, "magnetic_order": "antiferromagnetic"}, "run_times": {"this_property": ["Our DFT code, r²SCAN single point with Bader charges (16 atoms, 392 k-points, spin-polarised): 32 s on 16 vCPUs (AMD EPYC)."]}}